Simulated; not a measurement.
{"material": "P2₁/c Co₂Al₉(001) on Fd-3m LuRh₂(111)", "family": "joints between two conductors", "design": {"substrate": "LuRh2", "film": "Co2Al9", "fit": 1}, "method": "One abrupt interface between two stoichiometric slabs in vacuum, at 0 K, with the film strained to the substrate. Indices are on the axes of each space group's standard setting. Each crystal was relaxed beforehand in r²SCAN+rVV10 in VASP. The learned potential PET-MAD ranked its faces and endings, and with D3 chose the arrangement, and but for magnetic metals and some other magnets set the film's thinning and inner displacements and each slab's far face, which DFT holds as they are. r²SCAN+rVV10 in our DFT code (PAW, 480 eV, dipole correction) relaxed up to 6 Å on each side of the interface, and the same atoms of each slab alone, for up to three pairs of endings. The values are those of the pair with the highest work of separation less the cost of its two cuts, which is the potential's less what the bare slabs gain in DFT.", "check_against_measurements": {"summary": "The works were compared with published values for 30 pairs. The 6 pairs of solid elements, whose values rest on estimated surface energies, were 0.27 J/m² off (root mean square), but the 24 of a metal on a carbide, nitride or boride, mostly measured as liquid drops and then raised by 28% (the median by which the solid metals' calculated surface energies exceed their liquids' measured surface tensions), were 1.3 J/m² too high on average, and their differences hardly beat predicting none (1.15 against 1.26 J/m²). The work functions of 41 faces, nearly all of elements, were 0.31 eV off, and 0.11 eV too low on average. Works between other compounds, and the distance, are unchecked. About a fifth of the library was added after this comparison: most of its magnets, ordered alloys and semimetals, every crystal of over 24 atoms, and those with Pr, Nd or a noble gas.", "properties": {"work of separation": {"bar": "missed, with an error in a change of 1.18 J/m², against a bar of 0.45 and 1.44 for predicting no change", "least_change_taken_as_resolved": "1.45 J/m²"}, "contact potential": {"bar": "missed, with an error in a change of 0.41 eV, against a bar of 0.30 and 0.82 for predicting no change", "least_change_taken_as_resolved": "0.45 eV"}}}, "known_limit": "Where our DFT code holds a lanthanide's 4f shell in the core, it uses pslibrary's PAW files with an added f projector. That projector was set by agreement with VASP, so a repeat in VASP isn't wholly independent.", "warnings": ["The 4f electrons of Lu are held in the core, as for a trivalent atom, by pslibrary's PAW files with an added f projector that was set by agreement with VASP.", "Nothing tests how far the two crystals would react in time, or whether this interface could be grown. Other faces, endings or oxygen contents can give very different values."], "caution": "Some of these results are doubtful; see the notes after them.", "substrate": {"formula": "LuRh2", "space_group": "Fd-3m", "lattice_lengths_A": [7.389, 7.389, 7.389], "face": "(111)", "cells_in_the_ending": 1, "outer_planes_before_relaxing": "Rh₃, Lu at 1.6 Å, Rh at 2.1 Å, Lu at 2.7 Å", "on_the_relaxed_bare_face": "each element's outermost atom lies at a depth of 0.0 Å for Rh and 1.2 Å for Lu", "bare_work_function_eV": 5.24}, "film": {"formula": "Co2Al9", "space_group": "P2_1/c", "lattice_lengths_A": [6.127, 6.216, 8.448], "face": "(001)", "cells_in_the_ending": 1, "outer_planes_before_relaxing": "Al, Al₃ at 0.4 Å, Al at 0.7 Å, Co at 1.8 Å", "on_the_relaxed_bare_face": "each element's outermost atom lies at a depth of 0.0 Å for Al and 1.3 Å for Co", "note": "The lattice lengths are the unstrained crystal's, and the bare levels the strained film's.", "bare_work_function_eV": 4.16}, "fit": "3 cells of Co₂Al₉(001) on 5 of LuRh₂(111), with [110] along [1-21], in 118.2 Å² and 189 atoms; the film is strained by +3.8% and −0.3% in the plane and −0.6% along its normal", "values": {"work_of_separation_J_per_m2": 4.48, "shortest_distance_across_A": 2.34, "contact_potential_eV": -1.09}, "standard_errors": {}, "definitions": {"work_of_separation_J_per_m2": "The energy to part the interface into two relaxed slabs, with the film still strained.", "shortest_distance_across_A": "The shortest distance between an atom of the substrate and one of the film.", "contact_potential_eV": "The film's work function less the substrate's, on the bare faces that join."}, "search": ["the learned potential PET-MAD, with D3's dispersion, relaxed 96 placings of 6 pairs of endings, and has a work of separation of 4.88 J/m² for this one", "LuRh₂ ends, before relaxing and in one cell of its face, in Rh₃, Lu at 1.6 Å, Rh at 2.1 Å, Lu at 2.7 Å", "Co₂Al₉ ends, before relaxing and in one cell of its face, in Al, Al₃ at 0.4 Å, Al at 0.7 Å, Co at 1.8 Å"], "other_endings": ["in the same DFT with Co₂Al₉ ending in Co, Al₂ at 0.5 Å, Al₂ at 0.9 Å, Co at 1.4 Å, which ranks 0.48 J/m² behind: contact potential −0.89 eV and work of separation 3.97 J/m², with a bare work function of 4.36 eV for Co₂Al₉ and Al–Rh nearest across (its joined cell's furthest atom, of Co, moved 2.25 Å; less sure, for a rearranged joined cell and a rearranged bare slab)", "in the same DFT with LuRh₂ ending in Lu, Rh₃ at 1.6 Å, which ranks 1.43 J/m² behind: contact potential +1.55 eV and work of separation 3.15 J/m², with a bare work function of 2.61 eV for LuRh₂ and Al–Rh nearest across (its joined cell's furthest atom, of Al, moved 3.42 Å; less sure, for a rearranged joined cell and a slab that may have changed form)"], "bonding": "shortest distance across 2.34 Å (Al–Rh, the film's atom first); contacts within 1.17 times their covalent radii and 0.7 Å of both atoms' shortest: Al–Rh 44.8 per nm² at 2.34–2.99 Å, Al–Lu 3.4 per nm² at 2.93–3.15 Å, Co–Rh 1.7 per nm² at 3.06–3.08 Å", "structure": {"cell_A": [[0.0, 9.05, 0.0], [-13.063, -4.525, 0.0], [0.0, 0.0, 38.4]], "symbols": "Lu Rh Lu Rh Rh Rh Lu Rh Lu Rh Rh Rh Lu Rh Lu Rh Rh Rh Lu Rh Lu Rh Rh Rh Lu Rh Lu Rh Rh Rh Lu Rh Lu Rh Rh Rh Lu Rh Lu Rh Rh Rh Lu Rh Lu Rh Rh Rh Lu Rh Lu Rh Rh Rh Lu Rh Lu Rh Rh Rh Lu Rh Lu Rh Rh Rh Lu Rh Lu Rh Rh Rh Lu Rh Lu Rh Rh Rh Lu Rh Lu Rh Rh Rh Lu Rh Lu Rh Rh Rh Co Al Al Al Al Co Al Al Al Al Al Co Al Al Al Al Co Al Al Al Al Al Co Al Al Al Al Co Al Al Al Al Al Co Al Al Al Al Co Al Al Al Al Al Co Al Al Al Al Co Al Al Al Al Al Co Al Al Al Al Co Al Al Al Al Al Co Al Al Al Al Co Al Al Al Al Al Co Al Al Al Al Co Al Al Al Al Al Co Al Al Al Al Co Al Al Al Al Al", "substrate_atoms": 90, "positions_from_the_learned_potential_A": [[-7.84, 1.5, 7.34], [-10.46, -0.01, 7.64], [-10.45, 3.01, 8.44], [-6.52, 0.74, 9.83], [-9.16, 0.75, 9.83], [-7.83, 3.03, 9.83], [-10.45, 3.02, 11.53], [-7.84, 1.51, 11.95], [-10.45, 0.0, 12.51], [-9.14, 2.25, 14.07], [-11.75, 2.22, 14.1], [-7.82, 0.02, 14.09], [-10.5, -0.05, 15.78], [-10.42, 2.86, 16.24], [-7.83, 1.42, 16.72], [-11.33, 3.76, 18.48], [-8.75, 3.73, 18.0], [-10.04, 1.26, 18.46], [-2.62, 1.5, 7.34], [-5.23, -0.01, 7.64], [-5.22, 3.01, 8.44], [-1.29, 0.74, 9.83], [-3.93, 0.75, 9.83], [-2.61, 3.03, 9.83], [-5.23, 3.02, 11.53], [-2.61, 1.51, 11.95], [-5.23, 0.0, 12.51], [-3.9, 2.28, 14.16], [-6.52, 2.27, 14.06], [-2.57, -0.01, 14.1], [-5.14, 0.2, 15.74], [-5.38, 3.08, 16.25], [-2.34, 1.33, 16.64], [-7.0, 2.17, 19.27], [-5.5, 4.48, 18.46], [-4.32, 2.16, 18.34], [-5.23, 6.03, 7.34], [-7.84, 4.52, 7.64], [-7.84, -1.52, 8.44], [-3.91, 5.27, 9.83], [-6.54, 5.27, 9.83], [-5.22, -1.5, 9.83], [-7.84, -1.51, 11.53], [-5.22, 6.03, 11.95], [-7.84, 4.53, 12.51], [-6.52, -2.21, 14.1], [-9.15, -2.24, 14.1], [-5.19, 4.55, 14.1], [-7.76, 4.54, 15.55], [-7.91, -1.41, 16.25], [-5.22, 6.38, 16.66], [-9.43, -1.35, 18.61], [-6.57, -0.7, 18.46], [-7.62, 5.87, 18.05], [-10.45, -3.02, 7.34], [-0.01, 9.04, 7.64], [-13.06, -1.52, 8.44], [-9.13, 5.27, 9.83], [-11.77, -3.78, 9.83], [-10.44, -1.5, 9.83], [-0.0, 3.02, 11.53], [-10.45, -3.02, 11.95], [0.0, 0.0, 12.51], [-11.75, -2.29, 14.16], [-1.28, 2.27, 14.09], [-10.43, 4.51, 14.12], [-12.91, 4.36, 15.72], [-13.05, -1.46, 16.29], [-10.44, -3.09, 16.75], [-1.71, 3.46, 18.37], [-12.12, -0.47, 18.64], [-13.0, -3.13, 18.27], [-0.0, 6.03, 7.34], [-2.62, 4.52, 7.64], [-2.61, 7.54, 8.44], [-11.74, 0.74, 9.83], [-1.32, 5.27, 9.83], [-13.06, 3.03, 9.83], [-2.61, 7.54, 11.53], [-13.06, 1.51, 11.95], [-2.61, 4.53, 12.51], [-1.29, 6.75, 14.15], [-3.9, 6.82, 14.11], [-0.0, 4.52, 14.12], [-2.7, 4.48, 15.83], [-2.52, 7.51, 16.31], [-0.01, 5.97, 16.96], [-3.71, -0.49, 18.47], [-1.04, 7.93, 18.59], [-3.01, 6.01, 18.49], [-10.35, -0.13, 31.06], [-1.4, 2.15, 30.93], [-12.59, 0.11, 30.91], [-10.64, -2.4, 30.56], [-12.49, 4.25, 30.67], [-10.29, 4.31, 29.89], [-10.22, -0.16, 28.79], [-12.84, -1.18, 28.5], [-2.37, 2.59, 28.44], [-9.22, -3.05, 28.36], [-11.8, -3.8, 28.11], [-11.76, 0.67, 27.08], [-0.81, 1.48, 26.56], [-10.93, -1.59, 26.55], [-9.58, 4.31, 26.22], [-12.47, 2.92, 26.2], [-11.74, -3.8, 25.68], [-11.8, 0.74, 24.66], [-12.65, -1.93, 24.34], [-0.44, -0.03, 24.29], [-9.97, -2.67, 24.36], [-10.86, 3.72, 23.92], [-10.9, -0.8, 22.97], [-1.59, 1.38, 22.32], [-0.02, 4.57, 22.35], [-11.54, -3.04, 22.17], [-8.69, -1.49, 22.34], [-10.94, 3.76, 21.51], [-10.75, -0.68, 20.62], [-0.2, 2.75, 20.35], [-11.91, 1.92, 19.91], [-10.13, 5.5, 19.7], [-12.85, 4.6, 20.33], [-6.0, 4.39, 31.06], [-10.11, 2.15, 30.93], [-8.24, 4.63, 30.91], [-6.29, 2.13, 30.56], [-8.13, -0.28, 30.67], [-5.94, -0.21, 29.89], [-5.87, 4.37, 28.79], [-8.48, 3.34, 28.5], [-11.08, 2.59, 28.44], [-4.87, 1.48, 28.36], [-7.45, 0.73, 28.11], [-7.41, 5.2, 27.08], [-9.52, 1.48, 26.56], [-6.58, 2.94, 26.55], [-5.22, -0.22, 26.22], [-8.11, -1.61, 26.2], [-7.39, 0.72, 25.68], [-7.41, 5.22, 24.66], [-8.28, 2.56, 24.2], [-9.23, -0.01, 24.42], [-5.65, 1.87, 24.32], [-6.57, -0.72, 23.92], [-6.52, 3.76, 22.93], [-10.25, 1.52, 22.39], [-8.76, 4.74, 22.25], [-7.04, 1.64, 21.87], [-4.31, 2.77, 22.14], [-6.52, -0.78, 21.52], [-6.54, 4.13, 20.6], [-9.25, 2.83, 20.2], [-7.7, -2.36, 20.22], [-5.19, 0.65, 20.04], [-8.24, 0.25, 19.99], [-1.64, -0.13, 31.06], [-5.76, 6.67, 30.93], [-3.88, 0.11, 30.91], [-1.93, 6.65, 30.56], [-3.78, 4.25, 30.67], [-1.59, 4.31, 29.89], [-1.52, -0.16, 28.79], [-4.13, -1.18, 28.5], [-6.73, -1.94, 28.44], [-0.51, 6.0, 28.36], [-3.09, 5.25, 28.11], [-3.05, 0.67, 27.08], [-5.16, 6.0, 26.56], [-2.22, 7.46, 26.55], [-0.87, 4.31, 26.22], [-3.76, 2.92, 26.2], [-3.03, 5.25, 25.68], [-3.04, 0.71, 24.67], [-3.94, 7.09, 24.32], [-4.77, 4.5, 24.28], [-1.3, 6.35, 24.34], [-2.16, 3.61, 23.94], [-2.18, 8.13, 22.92], [-5.85, 6.12, 22.41], [-4.37, -0.03, 22.42], [-3.02, 5.74, 22.18], [-13.06, 2.73, 22.22], [-2.11, 3.6, 21.54], [-2.47, 7.84, 20.55], [-5.06, 6.77, 19.74], [-2.32, 1.35, 19.57], [-1.14, 5.31, 19.88], [-3.63, 4.04, 19.83]], "relaxed_positions_A": [[-7.84, 1.5, 7.34], [-10.46, -0.01, 7.64], [-10.45, 3.01, 8.44], [-6.52, 0.74, 9.83], [-9.16, 0.75, 9.83], [-7.83, 3.03, 9.83], [-10.45, 3.02, 11.53], [-7.84, 1.51, 11.95], [-10.45, 0.0, 12.51], [-9.13, 2.26, 14.06], [-11.75, 2.21, 14.09], [-7.81, 0.02, 14.07], [-10.49, -0.04, 15.76], [-10.42, 2.89, 16.2], [-7.83, 1.43, 16.74], [-11.29, 3.75, 18.49], [-8.68, 3.73, 18.0], [-10.05, 1.26, 18.45], [-2.62, 1.5, 7.34], [-5.23, -0.01, 7.64], [-5.22, 3.01, 8.44], [-1.29, 0.74, 9.83], [-3.93, 0.75, 9.83], [-2.61, 3.03, 9.83], [-5.23, 3.02, 11.53], [-2.61, 1.51, 11.95], [-5.23, 0.0, 12.51], [-3.89, 2.28, 14.16], [-6.53, 2.28, 14.03], [-2.57, -0.02, 14.07], [-5.12, 0.21, 15.72], [-5.46, 3.09, 16.22], [-2.31, 1.32, 16.64], [-7.0, 2.12, 19.29], [-5.49, 4.45, 18.43], [-4.33, 2.11, 18.24], [-5.23, 6.03, 7.34], [-7.84, 4.52, 7.64], [-7.84, -1.52, 8.44], [-3.91, 5.27, 9.83], [-6.54, 5.27, 9.83], [-5.22, -1.5, 9.83], [-7.84, -1.51, 11.53], [-5.22, 6.03, 11.95], [-7.84, 4.53, 12.51], [-6.51, -2.21, 14.1], [-9.14, -2.26, 14.08], [-5.19, 4.55, 14.08], [-7.79, 4.56, 15.56], [-7.92, -1.4, 16.21], [-5.21, 6.4, 16.69], [-9.39, -1.35, 18.59], [-6.55, -0.68, 18.45], [-7.59, 5.88, 18.03], [-10.45, -3.02, 7.34], [-0.01, 9.04, 7.64], [-13.06, -1.52, 8.44], [-9.13, 5.27, 9.83], [-11.77, -3.78, 9.83], [-10.44, -1.5, 9.83], [-0.0, 3.02, 11.53], [-10.45, -3.02, 11.95], [0.0, 0.0, 12.51], [-11.73, -2.3, 14.14], [-1.27, 2.26, 14.06], [-10.44, 4.51, 14.12], [-12.91, 4.31, 15.72], [-13.04, -1.47, 16.21], [-10.48, -3.07, 16.8], [-1.69, 3.48, 18.31], [-12.09, -0.55, 18.56], [-13.07, -3.18, 18.22], [-0.0, 6.03, 7.34], [-2.62, 4.52, 7.64], [-2.61, 7.54, 8.44], [-11.74, 0.74, 9.83], [-1.32, 5.27, 9.83], [-13.06, 3.03, 9.83], [-2.61, 7.54, 11.53], [-13.06, 1.51, 11.95], [-2.61, 4.53, 12.51], [-1.28, 6.74, 14.12], [-3.89, 6.81, 14.11], [0.01, 4.52, 14.09], [-2.72, 4.48, 15.8], [-2.5, 7.53, 16.25], [-0.02, 5.92, 17.02], [-3.69, -0.52, 18.46], [-1.02, 7.84, 18.61], [-3.05, 5.95, 18.4], [-10.35, -0.13, 31.1], [-1.4, 2.14, 30.97], [-12.59, 0.11, 30.95], [-10.64, -2.4, 30.6], [-12.49, 4.24, 30.71], [-10.3, 4.31, 29.93], [-10.23, -0.16, 28.83], [-12.84, -1.19, 28.54], [-2.37, 2.58, 28.48], [-9.22, -3.05, 28.4], [-11.8, -3.8, 28.15], [-11.76, 0.67, 27.12], [-0.81, 1.48, 26.61], [-10.93, -1.59, 26.59], [-9.58, 4.31, 26.26], [-12.47, 2.92, 26.25], [-11.74, -3.8, 25.72], [-11.81, 0.73, 24.68], [-12.65, -1.94, 24.35], [-0.42, -0.03, 24.31], [-9.99, -2.67, 24.39], [-10.85, 3.71, 23.94], [-10.9, -0.8, 23.0], [-1.56, 1.4, 22.32], [-0.0, 4.59, 22.32], [-11.57, -3.02, 22.17], [-8.71, -1.48, 22.33], [-10.93, 3.77, 21.53], [-10.76, -0.69, 20.6], [-0.22, 2.76, 20.32], [-11.91, 1.92, 19.95], [-10.07, 5.49, 19.76], [-12.81, 4.6, 20.3], [-6.0, 4.39, 31.1], [-10.11, 2.14, 30.97], [-8.24, 4.63, 30.95], [-6.29, 2.12, 30.6], [-8.13, -0.28, 30.71], [-5.94, -0.21, 29.93], [-5.87, 4.36, 28.83], [-8.48, 3.34, 28.54], [-11.08, 2.58, 28.48], [-4.87, 1.47, 28.4], [-7.45, 0.73, 28.15], [-7.41, 5.2, 27.12], [-9.52, 1.48, 26.61], [-6.58, 2.93, 26.59], [-5.22, -0.22, 26.26], [-8.11, -1.61, 26.25], [-7.39, 0.72, 25.72], [-7.41, 5.21, 24.68], [-8.27, 2.54, 24.22], [-9.21, -0.01, 24.44], [-5.64, 1.87, 24.35], [-6.56, -0.74, 23.94], [-6.52, 3.75, 22.95], [-10.22, 1.5, 22.38], [-8.74, 4.72, 22.25], [-7.05, 1.64, 21.9], [-4.32, 2.79, 22.12], [-6.5, -0.78, 21.52], [-6.56, 4.11, 20.59], [-9.25, 2.82, 20.2], [-7.67, -2.37, 20.23], [-5.15, 0.66, 20.05], [-8.26, 0.23, 20.04], [-1.64, -0.13, 31.1], [-5.76, 6.67, 30.97], [-3.88, 0.11, 30.95], [-1.93, 6.65, 30.6], [-3.78, 4.24, 30.71], [-1.59, 4.31, 29.93], [-1.52, -0.16, 28.83], [-4.13, -1.19, 28.54], [-6.73, -1.94, 28.48], [-0.51, 6.0, 28.4], [-3.09, 5.25, 28.15], [-3.05, 0.67, 27.12], [-5.17, 6.0, 26.61], [-2.23, 7.46, 26.59], [-0.87, 4.31, 26.26], [-3.76, 2.92, 26.25], [-3.03, 5.25, 25.72], [-3.04, 0.7, 24.7], [-3.93, 7.09, 24.34], [-4.76, 4.49, 24.3], [-1.31, 6.36, 24.38], [-2.16, 3.64, 23.96], [-2.17, 8.15, 22.95], [-5.84, 6.09, 22.4], [-4.36, 0.02, 22.45], [-3.01, 5.79, 22.16], [-13.06, 2.75, 22.24], [-2.1, 3.63, 21.55], [-2.47, 7.89, 20.58], [-5.04, 6.77, 19.76], [-2.37, 1.4, 19.57], [-1.18, 5.33, 19.88], [-3.62, 3.99, 19.81]], "largest_force_eV_per_A": 0.036}, "notes_on_the_results": {"warnings": ["The joined cell has rearranged, moving an atom of Rh in LuRh₂ by 1.9 Å, and another search could end elsewhere."]}, "run_times": ["structure search with the learned potential PET-MAD and D3 (189 atoms): 1,107 s on 16 vCPUs (AMD EPYC).", "r²SCAN+rVV10 relaxation of a slab in our DFT code, 5 runs (90 to 189 atoms): 518 to 3,827 s each on 16 vCPUs (AMD EPYC, Intel Xeon).", "r²SCAN+rVV10 single point of a slab in our DFT code, 3 runs (189 atoms): 789 to 1,224 s each on 60 vCPUs (AMD EPYC, Intel Xeon).", "r²SCAN+rVV10 single point of a slab in our DFT code, 2 runs (90 atoms): 731 to 1,197 s each on 16 vCPUs (AMD EPYC).", "r²SCAN+rVV10 relaxation of a slab in our DFT code, 2 runs (99 atoms): 79 to 83 s each on 16 vCPUs (AMD EPYC).", "r²SCAN+rVV10 single point of a slab in our DFT code, 2 runs (99 atoms): 83 to 134 s each on 16 vCPUs (AMD EPYC)."]}